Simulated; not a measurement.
{"formula": "Rb2Cu2CrTe4", "space_group": "C2/m", "property": "electric field gradients and quadrupole couplings", "method": {"name": "r²SCAN+rVV10", "program": "dft", "known_error": "In our tests on 74 crystals, none a known magnet or with a U, 83 quadrupole couplings lay typically 10% from the measured ones, but small ones can be far off, and in four salts with nearly degenerate d orbitals Fe's Mössbauer splittings were mostly 1.6 to 3 times too large."}, "notes": ["The gradients are for atoms at rest. Vzz is the tensor's principal value of largest size. A coupling is the size of eQVzz/h, for the isotope's tabulated quadrupole moment Q (Stone, IAEA, INDC(NDS)-0833, 2021). A site's number counts its element's sites in the structure's order.", "Spin–orbit coupling is left out, which can move the gradients at and beside Te. In our tests it moved some heavy elements' by next to nothing, and Bi's in Bi₂Se₃ by over half.", "The gradients are those of the magnetic state, whose order, uneven filling of the orbitals or slight distortion can give a site a gradient or an asymmetry that the structure's symmetry forbids. Where it makes a site's atoms differ, the largest is given. An NQR line leaves out the hyperfine field of that order, which would split it.", "The remaining notes are on the crystal's structure and ground state.", "r²SCAN+rVV10 can give a metal moments that are too large, or that the real one lacks, and can choose the wrong order."], "caution": "Some of these results are doubtful; see the notes after them.", "values": {"sites": {"Rb": {"Vzz_1e21_V_per_m2": -3.22, "asymmetry": 0.12, "isotope": "87Rb", "quadrupole_coupling_size_MHz": 10.4, "highest_NQR_line_MHz": 5.22}, "Cu": {"Vzz_1e21_V_per_m2": 2.55, "asymmetry": 0.95, "Vzz_axis": "at 22° to its shortest bond (to Te)", "isotope": "63Cu", "quadrupole_coupling_size_MHz": 13.6, "highest_NQR_line_MHz": 7.72}, "Cr": {"Vzz_1e21_V_per_m2": 1.28, "asymmetry": 0.34, "isotope": "53Cr", "quadrupole_coupling_size_MHz": 4.65, "highest_NQR_line_MHz": 2.37}, "Te1": {"Vzz_1e21_V_per_m2": -17.6, "asymmetry": 0.01}, "Te2": {"Vzz_1e21_V_per_m2": -8.11, "asymmetry": 0.73}}}, "structure": {"cell": {"a": 15.531, "b": 4.08, "c": 8.433, "beta": 109.3}, "sites": [["Rb", "4i", 0.1304, 0, 0.5604], ["Cu", "4i", 0.3053, 0, 0.0127], ["Cr", "2a", 0, 0, 0], ["Te", "4i", 0.1886, 0, 0.1744], ["Te", "4i", 0.4786, 0, 0.2068]], "relaxed_in": "r²SCAN+rVV10", "starting_structure": "a calculated one from the Alexandria database"}, "ground_state": {"method": "r²SCAN+rVV10", "program": "dft", "energy_above_hull_meV_per_atom": 2, "magnetic_order": "antiferromagnetic", "kind_of_order_is_decided_in_this_method": false}, "notes_on_the_results": {"notes": ["At Cu, a coarser mesh of k-points changes the gradient by 6%.", "By Löwdin's projections, Cu's d orbitals hold 9.78 electrons, and dxy + dx²−y² − (dxz + dyz)/2 − dz² is +0.06, with z along the axis of Vzz. These counts move charge from anions to cations, so they compare only between sites with like neighbours, and to about 0.03 electron. A positive imbalance makes Vzz more positive, but uneven p orbitals, which aren't counted, often outweigh it.", "At Rb, Cr, Te1 and Te2, a coarser mesh of k-points may change the gradient by up to a quarter, or by 0.04 × 10²¹ V/m² where it is small.", "Where the asymmetry is near 1, Vzz's sign and axis say little.", "The remaining notes are on the crystal's structure and ground state.", "The magnetic order is undecided, since the lowest states are too close to rank with confidence."]}, "run_times": {"this_property": ["r²SCAN+rVV10 single point with electric field gradients, 2 runs (18 atoms, spin-polarised): 2.7 min (225 k-points) and 4.0 min (432 k-points) on 16 vCPUs (Intel Xeon).", "r²SCAN+rVV10 single point (18 atoms, 225 k-points, spin-polarised): 3.2 min on 16 vCPUs (Intel Xeon).", "Together these used 2.6 vCPU-hours."]}}